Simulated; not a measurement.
{"formula": "C15H11ClO2", "space_group": "P-1", "property": "spin–orbit splittings at the band edges", "method": {"name": "r²SCAN with spin–orbit coupling", "program": "dft", "known_error": "In our tests on 11 semiconductors with no atom heavier than tellurium, r²SCAN's split-off energies were typically 5% under the measured ones (in Carrier and Wei, arXiv:cond-mat/0403409), while its gaps are usually too narrow, and its spin splittings have had only one test against measurement (Sakano et al., arXiv:1205.3005)."}, "notes": ["The bands, and so the gap, were made self-consistent with spin–orbit coupling, with no atom moved.", "The crystal has an inversion, which with time reversal keeps every level twofold, so no band's spins are split.", "Coordinates of k are in the reciprocal axes of the conventional cell.", "The remaining notes are on the crystal's structure and ground state.", "In a crystal of molecules, the gap in r²SCAN+rVV10 was typically 35 to 45% narrower than by G₀W₀ in our tests."], "structure": {"cell": {"a": 6.072, "b": 7.039, "c": 12.934, "alpha": 89.99, "beta": 94.53, "gamma": 89.76}, "sites": [["C", "2i", -0.0117, 0.3834, 0.3199], ["C", "2i", 0.0737, 0.3442, 0.2258], ["C", "2i", 0.1174, 0.1074, 0.7214], ["C", "2i", 0.1163, 0.3421, 0.4107], ["C", "2i", 0.1828, 0.1392, 0.6221], ["C", "2i", 0.2405, 0.1308, 0.9194], ["C", "2i", 0.2597, 0.1578, 0.806], ["C", "2i", 0.2839, 0.2661, 0.2202], ["C", "2i", 0.3283, 0.2662, 0.4082], ["C", "2i", 0.389, 0.2188, 0.6075], ["C", "2i", 0.4105, 0.2291, 0.312], ["C", "2i", 0.4217, 0.7182, 0.1039], ["C", "2i", 0.4622, 0.2425, 0.7921], ["C", "2i", 0.47, 0.7287, 0.3061], ["C", "2i", 0.4774, 0.2382, 0.5039], ["H", "2i", 0.0411, 0.9578, 0.269], ["H", "2i", 0.0492, 0.3708, 0.4838], ["H", "2i", 0.0881, 0.189, 0.9467], ["H", "2i", 0.0739, 0.0961, 0.5563], ["H", "2i", 0.1754, 0.5561, 0.6778], ["H", "2i", 0.253, -0.0205, 0.9401], ["H", "2i", 0.2712, 0.8055, 0.0906], ["H", "2i", 0.3469, 0.2372, 0.1456], ["H", "2i", 0.3104, 0.6683, 0.3186], ["H", "2i", 0.376, 0.5691, 0.092], ["H", "2i", 0.4246, 0.8296, 0.6899], ["O", "2i", 0.3219, 0.7663, 0.5024], ["O", "2i", 0.4231, 0.2326, 0.9697], ["Cl", "2i", 0.0889, 0.607, 0.8876]], "relaxed_in": "r²SCAN+rVV10", "starting_structure": "a measured one from the Crystallography Open Database"}, "values": {"r²SCAN_gap_without_the_coupling_eV": 2.73, "r²SCAN_gap_with_the_coupling_eV": 2.73, "valence_top_at": "zone-boundary point k = (0, 0.5, 0.5)", "conduction_bottom_at": "zone-boundary point k = (0, 0, 0.5)", "valence_spin_splitting_meV": 0, "valence_spin_splitting_coefficient_α_eV_Å": 0, "conduction_spin_splitting_meV": 0, "conduction_spin_splitting_coefficient_α_eV_Å": 0}, "ground_state": {"method": "r²SCAN+rVV10", "program": "dft", "energy_above_hull_meV_per_atom": 230, "magnetic_order": "none"}, "notes_on_the_results": {"notes": ["Without the coupling, neither edge is a threefold level that lies clear of the other bands, so no split-off energy is given.", "The remaining notes are on the crystal's structure and ground state.", "Its volume ends 8% smaller than in the measured structure from which it began. The calculation leaves out thermal and zero-point expansion."]}, "run_times": {"this_property": ["r²SCAN single point, 2 runs (58 atoms): 11 s (16 k-points) and 28 s (72 k-points) on 16 vCPUs (Intel Xeon).", "r²SCAN single point with band energies, 3 runs (58 atoms, 16 k-points): from 15 s (bands at 15 k-points) to 75 s (bands at 71 k-points) on 16 vCPUs (Intel Xeon), summing to 2.0 min.", "r²SCAN+SOC single point with band energies (58 atoms, 16 k-points, with a search for the band edges over many further k-points): 30 s on 16 vCPUs (Intel Xeon).", "Together these used 50 vCPU-minutes."]}}